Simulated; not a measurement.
{"formula": "GeI2", "space_group": "P-3m1", "property": "refractive index and optical absorption", "method": {"name": "r²SCAN+rVV10 by independent particles, moved to HSE06's gap, without excitons, local fields, phonons or spin–orbit coupling", "program": "dft", "known_error": "In our tests on 54 crystals with direct gaps over 1.2 eV, it missed the refractive index measured below the gap by 3% on average, while Abbe numbers were about a quarter too high, and absorption near the edge was often only half the measured."}, "notes": ["Local fields would lower the index and the absorption most for light polarised perpendicular to its layers. In our tests on four layered semiconductors, that index less the one within the layers was 0.2 to 0.6 too high, so a large birefringence may be half the real one, and a small one many times too small or of the wrong sign. If p, d or f levels of I form a band edge, spin–orbit coupling mixes them, which can brighten a weak or forbidden transition, though not one that parity forbids, and can shrink the spread between polarisations.", "The onsets share the error of HSE06's gap. In our tests on 31 oxides and halides of Zn, Cd, Ga, In, Ge, Sn or Sb, HSE06's gap was nearly always narrower than the measured one, by 0.55 eV on average.", "The remaining notes are on the crystal's structure and ground state.", "The gap of a halide in r²SCAN+rVV10 is typically 25 to 35% too narrow, by our tests.", "With spin–orbit coupling a gap in r²SCAN+rVV10 is usually too narrow, so it needn't be nearer the real one than the gap without."], "caution": "Some of these results are doubtful; see the notes after them.", "structure": {"cell": {"a": 4.223, "c": 6.895}, "sites": [["Ge", "1a", 0, 0, 0], ["I", "2d", "1/3", "2/3", 0.2534]], "relaxed_in": "r²SCAN+rVV10", "starting_structure": "a calculated one from the Materials Cloud three-dimensional crystals database, as copied in the data set Massive Atomic Diversity"}, "values": {"refractive_index_at_long_wavelengths": 2.79, "electronic_permittivity": 7.81, "refractive_index_at_589_nm": 3.12, "refractive_index_at_589_nm_by_polarisation": {"across c": 3.2, "along c": 2.97}, "birefringence_at_long_wavelengths": 0.14, "birefringence_at_589_nm": 0.232, "abbe_number": null, "onset_of_direct_absorption_at_1_per_μm_eV": 2.78, "onset_above_band_gap_eV": 0.2, "onset_of_direct_absorption_at_10_per_μm_eV": 3.02, "direct_absorption_at_589_nm_per_μm": 0, "efficiency_of_an_ideal_solar_cell_0.5_μm_thick_by_direct_absorption_percent": 7.7}, "ground_state": {"method": "r²SCAN+rVV10", "program": "dft", "energy_above_hull_meV_per_atom": 0, "magnetic_order": "none"}, "notes_on_the_results": {"notes": ["Every transition is moved up by 0.40 eV, which makes the least direct gap 2.62 eV, as in HSE06. The band gap in HSE06 is 2.58 eV, and without phonons nothing is absorbed between the two.", "The transition across r²SCAN+rVV10's least direct gap, at A, is weak: its Kane energy 2|p|²/m is 0.79 eV, as a mean over polarisations (0.00 across c and 2.4 along c). The first transition at that point whose mean Kane energy is 1 eV or more lies 0.46 eV higher.", "Some polarisation reaches 1 per μm at 2.66 eV, and at 2.83 eV all of them do, a spread of 0.17 eV. By axis, it is first reached at 2.83 eV across c and 2.66 eV along c.", "Up to 10 eV, the mean ε₂, smoothed, has peaks of 20 at 4.4 eV and 5.8 at 8.8 eV.", "The mean index rises by 0.3483 from 656 to 486 nm, for an Abbe number of 6.1, which doesn't count, since the crystal absorbs at or near those wavelengths.", "Sunlight (AM1.5G) offers 5.2 mA/cm² above the band gap of 2.58 eV, of which a film 500 nm thick on a mirror, with no reflection at its front, absorbs 3.7. With only the radiative loss of a perfect absorber with that gap, a film's efficiency would be 7.7%.", "Spin–orbit coupling, which is left out, narrows the least direct gap by 0.19 eV, and may move the onsets by as much."]}, "run_times": {"this_property": ["HSE06 single point with band energies (3 atoms, 144 k-points, bands at 3 k-points): 14 s on 16 vCPUs (AMD EPYC).", "r²SCAN+rVV10 single point with independent-particle optics, 2 runs (3 atoms, 196 k-points): 5 s (1 k-point for the optics, 7 empty bands) and 43 s (19 empty bands) on 4 vCPUs (AMD EPYC).", "Together these used 6.9 vCPU-minutes."]}}